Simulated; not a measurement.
{"formula": "AgIn12Sn6", "space_group": "R-3", "property": "Mössbauer parameters", "of": {"nucleus": "119Sn"}, "method": {"name": "r²SCAN", "program": "dft", "known_error": "In our tests its isomer shifts missed 27 measured ones by 0.12 mm/s on average, and its splittings were typically a quarter off, and too large for tin(II)."}, "notes": ["The parameters are for atoms at rest. Velocities are for the γ ray of 23.87 keV. The splitting has the sign of eQVzz, for the excited level's tabulated quadrupole moment Q of −132 mb (Stone, IAEA, INDC(NDS)-0833, 2021).", "The isomer shift is against CaSnO₃ or SnO₂, from the density at the nucleus by a straight line that is fitted to the measured shifts of 27 sites. How well it ranks similar crystals hasn't been tested.", "Spin–orbit coupling is left out, which can move the gradients at and beside In and Sn. In our tests it moved some heavy elements' by next to nothing, and Bi's in Bi₂Se₃ by over half.", "The remaining notes are on the crystal's structure and ground state.", "r²SCAN puts grey tin, the reference for Sn, about 0.1 eV per atom too far below white tin, the metal (against the real difference in Mehl et al., arXiv:2010.07168). So a metal's formation energy can be about 0.1 eV too high for each Sn atom, as our fit to measured intermetallics also finds, with a wide scatter. That changes its energy above the hull only where elemental Sn is a competing phase."], "values": {"sites": {"Sn": {"isomer_shift_mm_per_s": 2.84, "quadrupole_splitting_mm_per_s": -0.23, "Vzz_1e21_V_per_m2": 2.73, "asymmetry": 0.45, "Vzz_axis": "at 66° to its shortest bond (to In)"}}}, "structure": {"cell": {"a": 14.368, "c": 8.422}, "sites": [["Ag", "3a", 0, 0, 0], ["In", "18f", 0.0247, 0.27, 0.3679], ["In", "18f", 0.074, 0.5697, 0.6541], ["Sn", "18f", 0.005, 0.1329, 0.6976]], "relaxed_in": "r²SCAN", "starting_structure": "a calculated one from the Alexandria database"}, "ground_state": {"method": "r²SCAN", "program": "dft", "energy_above_hull_meV_per_atom": 100, "magnetic_order": "none"}, "notes_on_the_results": {"notes": ["At Sn, a coarser mesh of k-points changes the quadrupole splitting by 0.04 mm/s.", "By Löwdin's projections, Sn's valence shell holds 1.60 s and 2.35 p electrons, of which the p orbital along the axis of Vzz holds 0.75 electrons, and the two across it 0.80 each on average. These counts move charge from anions to cations, so they compare only between sites with like neighbours, and to about 0.03 electron. In our tests an imbalance of under 0.2 electron followed the gradient poorly. In a few test crystals an s electron was worth about +3.6 mm/s of shift, and a p electron −0.4."]}, "run_times": {"this_property": ["r²SCAN single point with electric field gradients, 2 runs (19 atoms): 17 s (6×6×6 k-mesh) and 24 s (392 k-points) on 16 vCPUs (AMD EPYC).", "r²SCAN single point (19 atoms, 6×6×6 k-mesh): 42 s on 16 vCPUs (Intel Xeon).", "Together these used 22 vCPU-minutes."]}}